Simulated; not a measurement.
{"property": "migration barrier, by several methods", "host": "HfO2", "host_structure": "monoclinic", "defect": "interstitial As", "charge": -1, "unpaired_electrons": 0, "definition": "The highest point of the lowest path that was found on which the guest can travel without end in at least one direction, counted from the defect's lowest form (a form is a relaxed local minimum), at a fixed charge and spin. As for diffusion in equilibrium, the path needn't pass through that form, though a guest that starts there has to get out of it first. The guest may take a host atom's site while that atom stays beside it (within 3.3 Å for the lowest form, unless the path has a lower one, and about 4.7 Å on the way, or 0.3 Å more in the larger cell). It leaves out the energy to form the defect, and any trapping at others. That path is r²SCAN's, for travel within the (1 0 0) plane. A rough first look in r²SCAN tried the charges +5, +3, +1 and −1. This one was taken as the lowest of those over part of the gap. It needn't be the stable one at a given Fermi level.", "in_every_method": "The structures are r²SCAN's, in fixed supercells on the host's r²SCAN lattice, and the other methods' values are at those. A method shares the doubts of those that it builds on. There is no zero-point, thermal or spin–orbit term, and the two functionals have no added dispersion term. The values are for supercells with no spin polarisation, and a state with opposite moments on two parts of the defect can be lower. A charged cell has a uniform background, and no correction, which would nearly cancel in a barrier.", "check_against_measurements": "The only measured barriers of interstitials in oxides were of H, Li and He in TiO₂, SnO₂ and In₂O₃. The methods agreed far better with each other than with those. The search can miss a lower form or path, which no later method would mend, and a measured barrier can include trapping or be along a harder direction.", "methods": [{"method": "r²SCAN", "program": "dft", "how": "Plane-wave PAW DFT, on the host's r²SCAN lattice, with the supercell fixed and all atoms free. Forms were relaxed from many starts and joined by climbing-image elastic bands, in r²SCAN at 420 eV, in 96 sites with one mean-value k-point. The search then went on from its low forms and hops in 240 sites with the Γ point. In all it took 240 relaxations and 168 bands in r²SCAN. r²SCAN's barrier is from single points on the deciding structures, at 520 eV with one mean-value k-point. Those runs were made earlier, and aren't among the times below.", "known_error": "It missed 5 measured barriers in oxides by 0.42 eV on average (at worst 1.16 too low).", "barrier_eV": 1.73}, {"method": "HSE06", "program": "dft", "how": "r²SCAN's value, plus the change from r²SCAN to HSE06 in self-consistent single points, in 96 sites at 520 eV with one mean-value k-point.", "known_error": "It missed 5 measured barriers in oxides by 0.44 eV on average (at worst 1.17 too low).", "barrier_eV": 1.75}, {"method": "RPA+ on r²SCAN's orbitals", "program": "dft", "how": "r²SCAN's value, plus the change from r²SCAN to exact exchange with random-phase correlation and a local short-range correction, evaluated once on r²SCAN's orbitals. That is for the whole cell of 96 sites at 500 eV, without the cores' correlation, at the one k-point (½, ½, 0).", "known_error": "It missed 5 measured barriers in oxides by 0.47 eV on average (at worst 1.16 too low). Another k-point moved its change by up to 0.24 eV in a test with a small gap, and by 0.03 or less in four others.", "barrier_eV": 1.93, "each_run_with_its_scf": ["86.0 minutes on 60 vCPUs, with 39 GiB", "61.1 minutes on 60 vCPUs, with 39 GiB"]}, {"method": "RPA+ on HSE06's orbitals", "program": "dft", "how": "HSE06's value, plus the change from HSE06 to exact exchange with random-phase correlation and a local short-range correction, evaluated once on HSE06's orbitals. That is for the whole cell of 96 sites at 500 eV, without the cores' correlation, at the one k-point (½, ½, 0).", "known_error": "It missed 5 measured barriers in oxides by 0.47 eV on average (at worst 1.16 too low). Other k-points moved its change by up to 0.05 eV in five hops in Si and Ge.", "barrier_eV": 1.92, "each_run_with_its_scf": ["107.9 minutes on 60 vCPUs, with 63 GiB", "77.5 minutes on 60 vCPUs, with 63 GiB"]}, {"method": "CCSD(T) embedded in RPA+", "program": "dft", "how": "The value in RPA+ on HSE06's orbitals, plus the change when coupled cluster with singles, doubles and perturbative triples replaces it for a region around the defect, in the same cell and at the same k-point. It keeps about 8 to 11 virtual natural orbitals for each occupied one, with an MP2 correction for more. The rest of the crystal stays in RPA+.", "known_error": "It missed 5 measured barriers in oxides by 0.46 eV on average (at worst 1.13 too low). A larger region or more virtual orbitals moved it by up to 0.03 eV in five simple closed-shell hops.", "why_null": "It wasn't run, since a region of whole shells, with all the nearest neighbours of the atoms that change, would have over about 48 occupied orbitals, the limit that was set for these machines' memory.", "barrier_eV": null}], "structures": {"about": "r²SCAN's places in the smaller cell, in Å, of the atoms near the change, at the minimum and then at the saddle, where like atoms are paired by nearness. The saddle needn't lie beside the minimum, so the arrows needn't show a single hop, and an atom's periodic image may be nearer to the guest than the place that is shown.", "unit_cell_ang": [[5.114, 0.0, 0.0], [0.0, 5.182, 0.0], [-0.871, 0.0, 5.223]], "supercell_ang": [[-1.741, 0.0, 10.446], [9.357, 0.0, 5.223], [-0.871, 10.363, 5.223]], "atoms": ["As 0.00 0.00 0.00 → 0.79 1.25 1.27", "O 1.45 1.59 1.63 → 2.42 2.18 1.05", "O -0.75 -1.42 1.05 → -0.59 -0.90 0.96", "Hf 2.84 0.25 0.59 → 3.07 0.29 0.48", "Hf 2.49 2.46 3.20 → 2.48 2.48 3.13", "Hf 0.67 2.96 0.16 → 0.67 3.17 -0.06", "O 1.84 4.00 1.79 → 1.78 4.20 1.83", "O 3.65 0.88 2.49 → 3.58 0.75 2.55", "Hf 0.24 -0.17 2.69 → 0.21 -0.36 3.00", "Hf -2.37 0.25 0.59 → -2.23 0.28 0.58", "O 4.07 1.77 -0.14 → 4.35 1.59 -0.38", "O 1.76 1.37 -1.07 → 1.92 1.34 -1.27", "O -1.25 2.19 -0.03 → -1.22 1.88 -0.20", "Hf 0.77 -2.47 0.04 → 0.69 -2.29 0.19", "O 0.89 1.28 4.16 → 0.92 1.25 4.19", "O -1.52 0.86 2.45 → -1.54 0.80 2.56", "Hf 1.10 -0.21 -2.47 → 1.15 -0.13 -2.47", "O 2.27 4.00 -0.85 → 2.33 4.08 -0.96", "O 0.09 -1.96 -1.99 → -0.05 -1.63 -1.72", "O 2.41 -1.27 -0.90 → 2.26 -1.21 -0.80", "O 1.85 -1.31 1.77 → 1.74 -1.40 1.89", "O -0.60 0.95 -2.76 → -0.60 0.93 -2.76", "O 4.64 4.39 0.81 → 4.58 4.32 0.83", "O -2.86 -1.24 -0.85 → -2.86 -1.19 -0.82", "O 4.22 3.52 3.42 → 4.19 3.51 3.41"]}, "run_times": ["r²SCAN single point, in the DFT code, 2 runs (97 atoms): 13 to 17 s each on 16 vCPUs (AMD EPYC).", "HSE06 single point, in the DFT code, 2 runs (97 atoms): 87 to 98 s each on 16 vCPUs (AMD EPYC).", "RPA+ single point on r²SCAN's orbitals, in the DFT code, 2 runs (97 atoms): 3,667 to 5,159 s each on 60 vCPUs (Intel Xeon).", "RPA+ single point on HSE06's orbitals, in the DFT code, 2 runs (97 atoms): 4,651 to 6,474 s each on 60 vCPUs (Intel Xeon)."]}